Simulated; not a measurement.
{"formula": "TiMnIrSi", "space_group": "F-43m", "property": "large polarons", "method": {"name": "r²SCAN, by Fröhlich's model and Feynman's solution of it, from the band masses, the Born charges and the vibrations at Γ", "program": "dft", "known_error": "In our tests on six simple semiconductors and halides, the electrons' coupling lay within 20% of the value that follows from measurements in five (listed by Devreese, arXiv:cond-mat/0004497) and was half of it in CuCl (whose measured phonon we took from memory), and holes, edges of d or f bands and compounds of Pb, Bi or Po weren't tested."}, "notes": ["Spin–orbit coupling is left out. Where an edge is made of the levels of Ir, other than s levels, it can change that carrier's mass severalfold, and the other values change with the mass.", "Masses are in electron masses, at the polar phonons' energy from each band edge, and α is the Fröhlich coupling. The model leaves out short-range forces, which can trap a carrier whatever its α.", "The remaining notes are on the crystal's structure and ground state.", "In an intermetallic compound, boride, carbide or silicide of a transition metal, the gap in r²SCAN can be too wide as well as too narrow."], "caution": "Some of these results are doubtful; see the notes after them.", "values": {"electron_frohlich_coupling": 0.25, "electron_polaron_binding_meV": 12, "electron_polaron_mass_m_e": 0.5, "hole_frohlich_coupling": 0.244, "hole_polaron_binding_meV": 12, "hole_polaron_mass_m_e": 0.51, "mean_longitudinal_polar_phonon_meV": 50}, "structure": {"cell": {"a": 5.88}, "sites": [["Ti", "4a", 0, 0, 0], ["Mn", "4c", 0.25, 0.25, 0.25], ["Ir", "4d", 0.75, 0.75, 0.75], ["Si", "4b", 0.5, 0.5, 0.5]], "relaxed_in": "r²SCAN", "starting_structure": "a calculated one from the Open Quantum Materials Database"}, "ground_state": {"method": "r²SCAN", "program": "dft", "energy_above_hull_meV_per_atom": 80, "magnetic_order": "none"}, "notes_on_the_results": {"notes": ["ε∞ is 23.89 and ε₀ is 49.4, and 1/ε∞ − 1/ε₀, as a mean over directions, is 0.0216. The longitudinal polar modes that screen most lie at about 50 meV.", "Electrons, at X: the conductivity mass is 0.48, and α uses ⟨√m⟩² = 0.49. Summed over the polar modes, α is 0.25, and with a mean phonon of 50 meV the length √(ħ/2mω) is 12.6 Å. The polaron is bound by 12.4 meV, and its mass is 0.50.", "Holes, at Γ: the conductivity mass is 0.49, and α uses ⟨√m⟩² = 0.46, over 3 bands. Summed over the polar modes, α is 0.24, and with a mean phonon of 50 meV the length √(ħ/2mω) is 12.9 Å. The polaron is bound by 12.1 meV, and its mass is 0.51.", "With so narrow a calculated gap, ε∞ and a light band's mass can be far off, and the polarons' values with them."]}, "run_times": {"this_property": ["r²SCAN DFPT Γ-point phonons, permittivity and Born charges with their ground state (4 atoms, 9×9×9 k-mesh, further k-points of its own for the field's response): 34 s on 4 vCPUs (AMD EPYC).", "r²SCAN single point with band energies, 2 runs (4 atoms, 432 k-points): 6 s (bands at 56 k-points) and 7 s (bands at 49 k-points) on 4 vCPUs (AMD EPYC).", "Together these used 3.1 vCPU-minutes."]}}